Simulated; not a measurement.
{"material": "monolayer MoSSe (S side down) on PdTe₂", "family": "contacts to monolayer semiconductors", "design": {"channel": "S-down-MoSSe", "contact": "PdTe2", "face": null}, "system": "monolayer MoSSe (S side down) on PdTe₂", "channel": "MoSSe (S side down)", "contact": "PdTe₂", "contact_structure": "1T", "contact_face": "(0001)", "method": "One unstrained sheet on a slab of the contact, relaxed in r²SCAN+rVV10 by our DFT code, with 0.1 eV of Gaussian smearing, from a structure that the learned potential PET-MAD had chosen and relaxed. The free sheet's HSE06 band edges, with spin–orbit shifts from r²SCAN in VASP, are placed by the electrostatic potential at the sheet's innermost atoms. The values are the cells' weighted mean.", "check_against_measurements": {"summary": "Against published spectra of 18 monolayers on clean conductors (such as those of Bruix et al.), hole barriers were 0.20 eV off (root mean square, and 0.64 at worst), and the change from one channel to another 0.13 eV off, while three monolayer transistors' electron barriers (Xing et al. and Liu et al.) were 0.16 to 0.63 eV under the calculated ones. The change from one contact to another is much less sure: in those spectra it was 0.23 eV off, no better than predicting no change (0.20), and in devices, mostly of thicker flakes that were calculated as one sheet, it was 0.34 eV off against 0.42, a gain that rests on one laboratory's series, with only 5 of 14 large calculated changes measured at half their size or more. One more measured contact gave no result, as its relaxation didn't settle. A later comparison, with one spectrum each of MoSSe, WSSe, PtTe₂, phosphorene, arsenene and PbI₂ (such as that of Sakano et al.), was worse: their hole barriers were 0.38 eV off (0.73 for phosphorene), and a change of channel 0.41 eV, against 0.73 for predicting none. Beyond those, only the dichalcogenides of Mo and W, PtSe₂, InSe and GaSe were compared. The other properties, the metallic compounds and most of the other contacts weren't.", "properties": {"electron barrier": {"bar": "missed, with an error of 0.23 eV in a change of contact in spectra, against 0.20 for predicting no change, though it met the bar in devices and, over all the spectra, for a change of channel", "least_change_taken_as_resolved": "0.45 eV"}, "hole barrier": {"bar": "missed, with an error of 0.23 eV in a change of contact in spectra, against 0.20 for predicting no change, though it met the bar in devices and, over all the spectra, for a change of channel", "least_change_taken_as_resolved": "0.45 eV"}}, "failed": {"a barrier's change between two contacts, against spectra": "an error in a change of 0.23 eV, against a bar of 0.40 and 0.20 for predicting no change, though it beat that against devices"}}, "limits": "This is an ideal, clean and static contact to an undoped sheet, unlike a metal that is evaporated straight onto one. The free sheet's edges are moved rigidly, which leaves out the contact's screening of the gap and the mixing of their states. Barriers read from transistors can be far lower. Only pure Fe, Co and Ni have spin, and no charge density wave is looked for, though a contact's free top layer can relax into one. The sheet can shift one thin slab's work function by up to about 0.3 eV.", "notes": ["its edges are moved with the potential at its middle, so once carriers enter a band that lies on one side, the barriers can be off by about 0.3 eV"], "definitions": "The electron barrier is the sheet's conduction edge less the Fermi level, and the hole barrier the Fermi level less its valence edge. The spacing is between the two facing planes of atoms. The work of separation parts the two without letting either relax.", "free_sheet": {"structure": "Janus 2H", "lattice_A": [3.237, 3.237], "ionisation_energy_eV": 6.376, "electron_affinity_eV": 4.429}, "values": {"electron_barrier_eV": 0.501, "hole_barrier_eV": 1.446, "work_function_of_slab_underside_eV": 4.8, "vacuum_level_change_on_adding_sheet_eV": -0.599, "rigid_work_of_separation_J_per_m2": 0.293, "spacing_between_outer_planes_A": 3.379}, "cells": [{"contact_thickness": "2 layers", "contact_strains": [-0.001, -0.001], "area_A2": 226.81, "weight": 1, "values": {"electron_barrier_eV": 0.501, "hole_barrier_eV": 1.446, "work_function_of_slab_underside_eV": 4.8, "vacuum_level_change_on_adding_sheet_eV": -0.599, "rigid_work_of_separation_J_per_m2": 0.293, "spacing_between_outer_planes_A": 3.379}, "largest_force_eV_per_A": 0.008, "structure_from_learned_potential": {"cell_A": [[16.183, 0.0, 0.0], [-8.092, 14.015, 0.0], [0.0, 0.0, 28.746]], "symbols": ["Mo", "S", "Se", "Mo", "S", "Se", "Mo", "S", "Se", "Mo", "S", "Se", "Mo", "S", "Se", "Mo", "S", "Se", "Mo", "S", "Se", "Mo", "S", "Se", "Mo", "S", "Se", "Mo", "S", "Se", "Mo", "S", "Se", "Mo", "S", "Se", "Mo", "S", "Se", "Mo", "S", "Se", "Mo", "S", "Se", "Mo", "S", "Se", "Mo", "S", "Se", "Mo", "S", "Se", "Mo", "S", "Se", "Mo", "S", "Se", "Mo", "S", "Se", "Mo", "S", "Se", "Mo", "S", "Se", "Mo", "S", "Se", "Mo", "S", "Se", "Te", "Te", "Te", "Te", "Te", "Te", "Te", "Te", "Te", "Te", "Te", "Te", "Te", "Te", "Te", "Te", "Pd", "Pd", "Pd", "Pd", "Pd", "Pd", "Pd", "Pd", "Pd", "Pd", "Pd", "Pd", "Pd", "Pd", "Pd", "Pd", "Te", "Te", "Te", "Te", "Te", "Te", "Te", "Te", "Te", "Te", "Te", "Te", "Te", "Te", "Te", "Te", "Te", "Te", "Te", "Te", "Te", "Te", "Te", "Te", "Te", "Te", "Te", "Te", "Te", "Te", "Te", "Te", "Pd", "Pd", "Pd", "Pd", "Pd", "Pd", "Pd", "Pd", "Pd", "Pd", "Pd", "Pd", "Pd", "Pd", "Pd", "Pd", "Te", "Te", "Te", "Te", "Te", "Te", "Te", "Te", "Te", "Te", "Te", "Te", "Te", "Te", "Te", "Te"], "positions_A": [[5.762, 12.789, 19.925], [5.78, 14.671, 18.409], [5.748, 14.647, 21.62], [4.141, 15.591, 19.931], [4.138, 17.464, 18.408], [4.145, 17.456, 21.618], [2.518, 18.392, 19.948], [2.504, 20.252, 18.407], [2.537, 20.269, 21.617], [0.901, 21.193, 19.951], [0.899, 23.058, 18.408], [0.909, 23.073, 21.618], [-0.714, 23.998, 19.937], [-0.694, 25.876, 18.41], [-0.726, 25.866, 21.619], [9.0, 12.792, 19.964], [9.035, 14.683, 18.471], [8.971, 14.639, 21.68], [7.384, 15.593, 19.97], [7.419, 17.462, 18.45], [7.353, 17.458, 21.658], [5.764, 18.392, 19.94], [5.776, 20.254, 18.4], [5.751, 20.268, 21.61], [4.141, 21.196, 19.916], [4.142, 23.076, 18.391], [4.143, 23.06, 21.602], [2.523, 24.003, 19.93], [2.537, 25.9, 18.435], [2.515, 25.849, 21.644], [12.234, 12.795, 19.991], [12.238, 14.693, 18.517], [12.231, 14.633, 21.723], [10.618, 15.594, 20.045], [10.644, 17.458, 18.532], [10.596, 17.462, 21.737], [9.003, 18.392, 20.014], [9.028, 20.236, 18.461], [8.977, 20.282, 21.67], [7.383, 21.194, 19.942], [7.386, 23.062, 18.402], [7.375, 23.07, 21.613], [5.76, 24.004, 19.929], [5.751, 25.904, 18.437], [5.767, 25.847, 21.646], [15.467, 12.794, 19.971], [15.437, 14.686, 18.483], [15.494, 14.638, 21.691], [13.85, 15.594, 20.053], [13.832, 17.458, 18.54], [13.867, 17.462, 21.746], [12.234, 18.392, 20.068], [12.238, 20.224, 18.506], [12.232, 20.291, 21.713], [10.618, 21.191, 19.996], [10.621, 23.034, 18.43], [10.613, 23.089, 21.638], [8.998, 23.999, 19.935], [8.979, 25.88, 18.414], [9.01, 25.863, 21.624], [18.704, 12.79, 19.93], [18.682, 14.673, 18.417], [18.724, 14.646, 21.627], [17.082, 15.593, 19.983], [17.048, 17.461, 18.464], [17.116, 17.459, 21.673], [15.465, 18.392, 20.028], [15.444, 20.233, 18.473], [15.489, 20.284, 21.681], [13.85, 21.191, 20.001], [13.849, 23.031, 18.432], [13.854, 23.09, 21.64], [12.234, 23.996, 19.941], [12.232, 25.862, 18.397], [12.235, 25.874, 21.607], [12.149, -0.002, 15.107], [10.148, 3.51, 15.104], [8.119, -0.02, 15.101], [8.123, 7.029, 15.096], [6.096, 3.508, 15.098], [4.052, -0.032, 15.098], [6.08, 10.52, 15.105], [4.051, 7.036, 15.097], [2.006, 3.508, 15.096], [-0.01, -0.014, 15.1], [2.028, 10.516, 15.103], [-0.014, 7.024, 15.089], [-2.031, 3.51, 15.101], [-2.015, 10.492, 15.086], [-4.032, 7.015, 15.077], [-6.058, 10.497, 15.092], [10.129, 1.168, 13.733], [8.111, 4.676, 13.736], [6.082, 1.161, 13.743], [6.082, 8.182, 13.73], [4.054, 4.676, 13.745], [2.028, 1.162, 13.74], [4.055, 11.68, 13.732], [2.027, 8.181, 13.725], [-0.001, 4.675, 13.726], [14.166, 1.168, 13.729], [0.011, 11.674, 13.721], [-2.016, 8.176, 13.696], [12.149, 4.674, 13.712], [-4.036, 11.669, 13.717], [10.128, 8.178, 13.704], [8.101, 11.676, 13.724], [2.033, 12.85, 12.379], [8.1, 2.339, 12.389], [-2.014, 12.85, 12.376], [6.08, 5.839, 12.389], [4.057, 2.338, 12.396], [-6.058, 12.85, 12.376], [4.056, 9.344, 12.38], [2.033, 5.839, 12.382], [0.012, 2.337, 12.382], [6.078, 12.849, 12.379], [0.012, 9.345, 12.359], [-2.013, 5.838, 12.354], [12.146, 2.337, 12.373], [-4.037, 9.346, 12.347], [10.123, 5.839, 12.362], [8.1, 9.344, 12.366], [12.138, 0.0, 9.731], [10.115, 3.504, 9.731], [8.092, 0.0, 9.731], [8.092, 7.008, 9.731], [6.069, 3.504, 9.731], [4.046, 0.0, 9.731], [6.069, 10.511, 9.731], [4.046, 7.008, 9.731], [2.023, 3.504, 9.731], [0.0, 0.0, 9.731], [2.023, 10.511, 9.731], [0.0, 7.008, 9.731], [-2.023, 3.504, 9.731], [-2.023, 10.511, 9.731], [-4.046, 7.008, 9.731], [-6.069, 10.511, 9.731], [10.115, 1.168, 8.381], [8.092, 4.672, 8.381], [6.069, 1.168, 8.381], [6.069, 8.176, 8.381], [4.046, 4.672, 8.381], [2.023, 1.168, 8.381], [4.046, 11.679, 8.381], [2.023, 8.176, 8.381], [0.0, 4.672, 8.381], [14.16, 1.168, 8.381], [0.0, 11.679, 8.381], [-2.023, 8.176, 8.381], [12.138, 4.672, 8.381], [-4.046, 11.679, 8.381], [10.115, 8.176, 8.381], [8.092, 11.679, 8.381], [2.023, 12.847, 7.0], [8.092, 2.336, 7.0], [-2.023, 12.847, 7.0], [6.069, 5.84, 7.0], [4.046, 2.336, 7.0], [-6.069, 12.847, 7.0], [4.046, 9.343, 7.0], [2.023, 5.84, 7.0], [0.0, 2.336, 7.0], [6.069, 12.847, 7.0], [0.0, 9.343, 7.0], [-2.023, 5.84, 7.0], [12.138, 2.336, 7.0], [-4.046, 9.343, 7.0], [10.115, 5.84, 7.0], [8.092, 9.343, 7.0]]}, "structure_after_dft": {"cell_A": [[16.183, 0.0, 0.0], [-8.092, 14.015, 0.0], [0.0, 0.0, 28.746]], "symbols": ["Mo", "S", "Se", "Mo", "S", "Se", "Mo", "S", "Se", "Mo", "S", "Se", "Mo", "S", "Se", "Mo", "S", "Se", "Mo", "S", "Se", "Mo", "S", "Se", "Mo", "S", "Se", "Mo", "S", "Se", "Mo", "S", "Se", "Mo", "S", "Se", "Mo", "S", "Se", "Mo", "S", "Se", "Mo", "S", "Se", "Mo", "S", "Se", "Mo", "S", "Se", "Mo", "S", "Se", "Mo", "S", "Se", "Mo", "S", "Se", "Mo", "S", "Se", "Mo", "S", "Se", "Mo", "S", "Se", "Mo", "S", "Se", "Mo", "S", "Se", "Te", "Te", "Te", "Te", "Te", "Te", "Te", "Te", "Te", "Te", "Te", "Te", "Te", "Te", "Te", "Te", "Pd", "Pd", "Pd", "Pd", "Pd", "Pd", "Pd", "Pd", "Pd", "Pd", "Pd", "Pd", "Pd", "Pd", "Pd", "Pd", "Te", "Te", "Te", "Te", "Te", "Te", "Te", "Te", "Te", "Te", "Te", "Te", "Te", "Te", "Te", "Te", "Te", "Te", "Te", "Te", "Te", "Te", "Te", "Te", "Te", "Te", "Te", "Te", "Te", "Te", "Te", "Te", "Pd", "Pd", "Pd", "Pd", "Pd", "Pd", "Pd", "Pd", "Pd", "Pd", "Pd", "Pd", "Pd", "Pd", "Pd", "Pd", "Te", "Te", "Te", "Te", "Te", "Te", "Te", "Te", "Te", "Te", "Te", "Te", "Te", "Te", "Te", "Te"], "positions_A": [[5.764, 12.791, 19.884], [5.782, 14.674, 18.374], [5.749, 14.647, 21.591], [4.143, 15.594, 19.895], [4.137, 17.467, 18.379], [4.149, 17.455, 21.595], [2.52, 18.394, 19.921], [2.504, 20.254, 18.383], [2.54, 20.271, 21.597], [0.902, 21.196, 19.925], [0.901, 23.056, 18.38], [0.909, 23.077, 21.596], [-0.712, 24.001, 19.902], [-0.692, 25.876, 18.375], [-0.726, 25.869, 21.592], [9.002, 12.795, 19.93], [9.042, 14.688, 18.443], [8.968, 14.639, 21.656], [7.386, 15.595, 19.935], [7.422, 17.465, 18.421], [7.353, 17.457, 21.634], [5.766, 18.394, 19.908], [5.777, 20.257, 18.372], [5.754, 20.269, 21.587], [4.143, 21.198, 19.887], [4.143, 23.078, 18.364], [4.145, 23.063, 21.579], [2.524, 24.006, 19.9], [2.541, 25.903, 18.407], [2.514, 25.851, 21.621], [12.236, 12.798, 19.966], [12.242, 14.698, 18.497], [12.231, 14.632, 21.709], [10.622, 15.597, 20.023], [10.651, 17.459, 18.512], [10.594, 17.463, 21.723], [9.006, 18.393, 19.987], [9.031, 20.236, 18.434], [8.979, 20.284, 21.647], [7.386, 21.196, 19.912], [7.386, 23.063, 18.374], [7.379, 23.072, 21.59], [5.764, 24.006, 19.9], [5.752, 25.907, 18.411], [5.771, 25.848, 21.625], [15.47, 12.796, 19.942], [15.434, 14.691, 18.461], [15.501, 14.636, 21.674], [13.851, 15.598, 20.037], [13.832, 17.458, 18.526], [13.87, 17.464, 21.737], [12.237, 18.393, 20.053], [12.241, 20.218, 18.485], [12.233, 20.298, 21.697], [10.622, 21.193, 19.967], [10.622, 23.032, 18.397], [10.616, 23.094, 21.612], [9.001, 24.002, 19.901], [8.978, 25.882, 18.382], [9.016, 25.864, 21.598], [18.707, 12.792, 19.891], [18.68, 14.676, 18.385], [18.73, 14.645, 21.601], [17.084, 15.595, 19.956], [17.045, 17.464, 18.442], [17.122, 17.459, 21.656], [15.466, 18.393, 20.01], [15.444, 20.23, 18.452], [15.491, 20.289, 21.664], [13.851, 21.193, 19.975], [13.851, 23.028, 18.4], [13.855, 23.097, 21.616], [12.236, 23.998, 19.903], [12.233, 25.863, 18.36], [12.238, 25.877, 21.577], [12.142, -0.003, 15.058], [10.138, 3.509, 15.037], [8.11, -0.019, 15.043], [8.114, 7.025, 15.033], [6.087, 3.508, 15.026], [4.043, -0.029, 15.03], [6.071, 10.52, 15.054], [4.042, 7.035, 15.036], [1.999, 3.508, 15.028], [-0.017, -0.014, 15.048], [2.022, 10.516, 15.05], [-0.02, 7.021, 15.032], [-2.038, 3.51, 15.038], [-2.024, 10.494, 15.032], [-4.041, 7.013, 15.028], [-6.065, 10.498, 15.035], [10.123, 1.165, 13.671], [8.103, 4.677, 13.664], [6.075, 1.16, 13.673], [6.073, 8.185, 13.668], [4.045, 4.678, 13.675], [2.016, 1.161, 13.673], [4.047, 11.681, 13.674], [2.019, 8.183, 13.664], [-0.01, 4.676, 13.659], [14.156, 1.166, 13.67], [0.003, 11.674, 13.662], [-2.025, 8.176, 13.642], [12.14, 4.675, 13.65], [-4.045, 11.669, 13.654], [10.12, 8.177, 13.646], [8.09, 11.676, 13.666], [2.026, 12.846, 12.33], [8.097, 2.334, 12.332], [-2.02, 12.843, 12.322], [6.072, 5.844, 12.332], [4.046, 2.334, 12.339], [-6.071, 12.844, 12.324], [4.047, 9.348, 12.33], [2.021, 5.843, 12.327], [-0.004, 2.334, 12.329], [6.068, 12.847, 12.331], [0.0, 9.345, 12.311], [-2.024, 5.841, 12.304], [12.139, 2.334, 12.322], [-4.045, 9.342, 12.299], [10.119, 5.841, 12.308], [8.093, 9.346, 12.317], [12.138, 0.0, 9.83], [10.115, 3.504, 9.83], [8.092, 0.0, 9.83], [8.092, 7.008, 9.83], [6.069, 3.504, 9.83], [4.046, 0.0, 9.83], [6.069, 10.511, 9.83], [4.046, 7.008, 9.83], [2.023, 3.504, 9.83], [0.0, 0.0, 9.83], [2.023, 10.511, 9.83], [0.0, 7.008, 9.83], [-2.023, 3.504, 9.83], [-2.023, 10.511, 9.83], [-4.046, 7.008, 9.83], [-6.069, 10.511, 9.83], [10.115, 1.168, 8.489], [8.092, 4.672, 8.489], [6.069, 1.168, 8.489], [6.069, 8.176, 8.489], [4.046, 4.672, 8.489], [2.023, 1.168, 8.489], [4.046, 11.679, 8.489], [2.023, 8.176, 8.489], [0.0, 4.672, 8.489], [14.16, 1.168, 8.489], [0.0, 11.679, 8.489], [-2.023, 8.176, 8.489], [12.138, 4.672, 8.489], [-4.046, 11.679, 8.489], [10.115, 8.176, 8.489], [8.092, 11.679, 8.489], [2.023, 12.847, 7.109], [8.092, 2.336, 7.109], [-2.023, 12.847, 7.109], [6.069, 5.84, 7.109], [4.046, 2.336, 7.109], [-6.069, 12.847, 7.109], [4.046, 9.343, 7.109], [2.023, 5.84, 7.109], [0.0, 2.336, 7.109], [6.069, 12.847, 7.109], [0.0, 9.343, 7.109], [-2.023, 5.84, 7.109], [12.138, 2.336, 7.109], [-4.046, 9.343, 7.109], [10.115, 5.84, 7.109], [8.092, 9.343, 7.109]]}}], "notes_on_the_results": {"notes": ["the sheet is polar, so its ionisation energy and affinity are those of the side that faces the contact; on the free sheet's far side the vacuum level differs from that side's by −0.74 eV, in r²SCAN"]}, "run_times": ["starting structure from the learned potential PET-MAD (171 atoms): 62 s on 16 vCPUs (AMD EPYC).", "r²SCAN+rVV10 relaxation in our DFT code (171 atoms): 1,883 s on 60 vCPUs (AMD EPYC).", "r²SCAN+rVV10 single point in our DFT code (171 atoms): 975 s on 60 vCPUs (Intel Xeon).", "r²SCAN+rVV10 single points on the whole and its two parts in our DFT code (171 atoms): 562 s on 60 vCPUs (AMD EPYC)."]}